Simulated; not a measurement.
{"formula": "Sc5Co2Ag", "space_group": "I4/mcm", "property": "electric field gradients and quadrupole couplings", "method": {"name": "r²SCAN", "program": "dft", "known_error": "In our tests on 74 crystals, none a known magnet or with a U, 83 quadrupole couplings lay typically 10% from the measured ones, but small ones can be far off, and in four salts with nearly degenerate d orbitals Fe's Mössbauer splittings were mostly 1.6 to 3 times too large."}, "notes": ["The gradients are for atoms at rest. Vzz is the tensor's principal value of largest size. A coupling is the size of eQVzz/h, for the isotope's tabulated quadrupole moment Q (Stone, IAEA, INDC(NDS)-0833, 2021). A site's number counts its element's sites in the structure's order.", "The gradients are those of the magnetic state, whose order, uneven filling of the orbitals or slight distortion can give a site a gradient or an asymmetry that the structure's symmetry forbids. Where it makes a site's atoms differ, the largest is given. An NQR line leaves out the hyperfine field of that order, which would split it.", "The remaining notes are on the crystal's structure and ground state.", "r²SCAN puts the magnetic metals Cr, Fe and Co too low in energy beside many of their compounds, so one that has been made can seem unstable, most of all where that element is among its competing phases.", "r²SCAN can give a metal moments that are too large, or that the real one lacks, and can choose the wrong order."], "caution": "Some of these results are doubtful; see the notes after them.", "values": {"sites": {"Sc1": {"Vzz_1e21_V_per_m2": 3.08, "asymmetry": 0.0, "Vzz_axis": "along c (towards a neighbouring Ag)", "isotope": "45Sc", "quadrupole_coupling_size_MHz": 16.4, "highest_NQR_line_MHz": 3.51}, "Sc2": {"Vzz_1e21_V_per_m2": 0.29, "asymmetry": 0.54, "Vzz_axis": "at 63° to its shortest bond (to Co)", "isotope": "45Sc", "quadrupole_coupling_size_MHz": 1.52, "highest_NQR_line_MHz": 0.317}, "Co": {"Vzz_1e21_V_per_m2": -3.1, "asymmetry": 0.65, "isotope": "59Co", "quadrupole_coupling_size_MHz": 31.5, "highest_NQR_line_MHz": 6.44}, "Ag": {"Vzz_1e21_V_per_m2": 2.3, "asymmetry": 0.0}}}, "structure": {"cell": {"a": 7.16, "c": 11.924}, "sites": [["Sc", "4c", 0, 0, 0], ["Sc", "16l", 0.1562, 0.6562, 0.1359], ["Co", "8h", 0.3617, 0.8617, 0], ["Ag", "4a", 0, 0, 0.25]], "relaxed_in": "r²SCAN", "starting_structure": "a calculated one from the Alexandria database"}, "ground_state": {"method": "r²SCAN", "program": "dft", "energy_above_hull_meV_per_atom": 59, "magnetic_order": "ferrimagnetic", "kind_of_order_is_decided_in_this_method": false}, "notes_on_the_results": {"notes": ["At Co and Ag, a coarser mesh of k-points may change the gradient by up to a quarter, or by 0.04 × 10²¹ V/m² where it is small.", "The remaining notes are on the crystal's structure and ground state.", "The magnetic order is undecided, since the lowest states are too close to rank with confidence."]}, "run_times": {"this_property": ["r²SCAN single point with electric field gradients, 2 runs (16 atoms, spin-polarised): 65 s (7×7×7 k-mesh) and 97 s (9×9×9 k-mesh) on 16 vCPUs (AMD EPYC)."]}}